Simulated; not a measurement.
{"formula": "TmVO4", "space_group": "I4_1/amd", "property": "infrared spectrum", "method": {"name": "r²SCAN, from the harmonic vibrations at Γ and the Born charges", "program": "our DFT code", "known_error": "In our tests of r²SCAN on 200 measured infrared and Raman lines of 41 crystals, half of the frequencies were within 1.6% and nine in ten within 7%, soft ones worst, but no intensity was compared with a measurement; none of those tests used our PAW files with 4f in the core."}, "notes": ["By symmetry, the optical modes are 2A1g + 4B1g + B2g + 5Eg, seen in Raman spectra alone; 3A2u + 4Eu, seen in infrared spectra alone; and A1u + A2g + B1u + 2B2u, seen in neither.", "Only a few kinds of bond are examined in naming a mode's motion, so it may also stretch others.", "The lines are at their harmonic, transverse frequencies. Stability away from Γ wasn't calculated. Intensities are areas, averaged over directions and for a mole of the formula as it's written. A relative one has the largest as 100, and is null where symmetry forbids the line. Brackets give the direction of the field that is absorbed. Only the main shares of the kinetic energy are given.", "The remaining notes are on the crystal's structure and ground state.", "Tm is calculated as trivalent, with its 4f electrons held in the core, so their moment and levels are left out. Its PAW file is pslibrary's, regenerated with an added f projector that was set by agreement with VASP.", "Tm's empty 4f level may really lie below the conduction band, and narrow the gap.", "The gap in r²SCAN is usually too narrow, unless a real 4f level lies inside it."], "values": {"infrared_active_lines": 7, "strongest_line_cm-1": 800, "its_intensity_km_per_mol": 2808, "total_intensity_km_per_mol": 5513, "highest_polar_longitudinal_frequency_cm-1": 976, "lines": [{"frequency_cm-1": 97, "symmetry": "B1u", "relative_intensity": null, "raman_active": false, "kinetic_energy": "O 100%", "motion": "turns VO₄ groups"}, {"frequency_cm-1": 112, "symmetry": "Eg", "relative_intensity": null, "raman_active": true, "kinetic_energy": "Tm 85%"}, {"frequency_cm-1": 119, "symmetry": "B1g", "relative_intensity": null, "raman_active": true, "kinetic_energy": "Tm 96%"}, {"frequency_cm-1": 161, "symmetry": "Eg", "relative_intensity": null, "raman_active": true, "kinetic_energy": "O 83%", "motion": "turns VO₄ groups"}, {"frequency_cm-1": 183, "symmetry": "Eu (⊥ c)", "relative_intensity": 11, "raman_active": false, "kinetic_energy": "O 35%, Tm 34%, V 32%"}, {"frequency_cm-1": 188, "symmetry": "A2g", "relative_intensity": null, "raman_active": false, "kinetic_energy": "O 100%", "motion": "turns VO₄ groups"}, {"frequency_cm-1": 196, "symmetry": "A2u (∥ c)", "relative_intensity": 19, "raman_active": false, "kinetic_energy": "O 50%, Tm 38%", "motion": "shifts VO₄ groups"}, {"frequency_cm-1": 248, "symmetry": "Eu (⊥ c)", "relative_intensity": 5, "raman_active": false, "kinetic_energy": "O 93%", "motion": "stretches Tm–O"}, {"frequency_cm-1": 251, "symmetry": "Eg", "relative_intensity": null, "raman_active": true, "kinetic_energy": "O 52%, V 34%", "motion": "stretches Tm–O"}, {"frequency_cm-1": 266, "symmetry": "B2g", "relative_intensity": null, "raman_active": true, "kinetic_energy": "O 100%", "motion": "bends VO₄ groups"}, {"frequency_cm-1": 269, "symmetry": "B1g", "relative_intensity": null, "raman_active": true, "kinetic_energy": "O 51%, V 46%", "motion": "shifts VO₄ groups"}, {"frequency_cm-1": 316, "symmetry": "Eu (⊥ c)", "relative_intensity": 0, "raman_active": false, "kinetic_energy": "O 82%, V 18%"}, {"frequency_cm-1": 357, "symmetry": "A1u", "relative_intensity": null, "raman_active": false, "kinetic_energy": "O 100%", "motion": "bends VO₄ groups"}, {"frequency_cm-1": 383, "symmetry": "A1g", "relative_intensity": null, "raman_active": true, "kinetic_energy": "O 100%", "motion": "bends VO₄ groups"}, {"frequency_cm-1": 398, "symmetry": "Eg", "relative_intensity": null, "raman_active": true, "kinetic_energy": "O 87%", "motion": "bends VO₄ groups"}, {"frequency_cm-1": 454, "symmetry": "A2u (∥ c)", "relative_intensity": 2, "raman_active": false, "kinetic_energy": "O 65%, V 33%", "motion": "bends VO₄ groups"}, {"frequency_cm-1": 460, "symmetry": "B2u", "relative_intensity": null, "raman_active": false, "kinetic_energy": "O 100%", "motion": "bends VO₄ groups"}, {"frequency_cm-1": 496, "symmetry": "B1g", "relative_intensity": null, "raman_active": true, "kinetic_energy": "O 79%, V 21%", "motion": "bends VO₄ groups"}, {"frequency_cm-1": 800, "symmetry": "Eu (⊥ c)", "relative_intensity": 100, "raman_active": false, "kinetic_energy": "O 68%, V 32%", "motion": "stretches V–O antisymmetrically"}, {"frequency_cm-1": 830, "symmetry": "A2u (∥ c)", "relative_intensity": 58, "raman_active": false, "kinetic_energy": "O 63%, V 37%", "motion": "stretches V–O antisymmetrically"}, {"frequency_cm-1": 844, "symmetry": "B1g", "relative_intensity": null, "raman_active": true, "kinetic_energy": "O 69%, V 30%", "motion": "stretches V–O antisymmetrically"}, {"frequency_cm-1": 859, "symmetry": "Eg", "relative_intensity": null, "raman_active": true, "kinetic_energy": "O 71%, V 28%", "motion": "stretches V–O antisymmetrically"}, {"frequency_cm-1": 907, "symmetry": "B2u", "relative_intensity": null, "raman_active": false, "kinetic_energy": "O 100%", "motion": "stretches V–O symmetrically"}, {"frequency_cm-1": 927, "symmetry": "A1g", "relative_intensity": null, "raman_active": true, "kinetic_energy": "O 100%", "motion": "stretches V–O symmetrically"}]}, "structure": {"origin_choice": 2, "cell": {"a": 7.026, "c": 6.214}, "sites": [["Tm", "4a", 0, 0.75, 0.125], ["V", "4b", 0, 0.25, 0.375], ["O", "16h", 0, 0.0639, 0.199]], "relaxed_in": "r²SCAN", "starting_structure": "a calculated one from the Materials Project"}, "measured": ["The measured highest Raman-active phonon that isn't an LO mode is 898 cm⁻¹, at 77 K, by Raman scattering, on a single crystal (Sun, thesis, 1993).", "A measured frequency includes anharmonicity, which a harmonic one leaves out, and a mode that the measurement doesn't see can lie higher."], "ground_state": {"method": "r²SCAN", "program": "our DFT code", "energy_above_hull_meV_per_atom": 0, "magnetic_order_without_4f_moments": "none"}, "notes_on_the_results": {"notes": ["The Born charges, as means over directions and each element's atoms, are 4.36 for Tm, 3.83 for V and −2.05 for O. A line's dipole needn't follow from the mean Born charges, since their principal values run from −3.86 to −0.82 for O."]}, "run_times": {"this_property": ["Our DFT code, r²SCAN DFPT Γ-point phonons, permittivity and Born charges with their ground state (12 atoms, 4×4×4 k-mesh): 66 s on 16 vCPUs (AMD EPYC)."]}}